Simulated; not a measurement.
{"formula": "SrBi2Nb2O9", "space_group": "Cmc2_1", "property": "the band gap in LAK, TASK, mTASK or HLE17, semilocal stand-ins for a hybrid", "method": {"name": "a meta-GGA made for gaps, starting from the crystal as relaxed in r²SCAN", "program": "VASP 6.6.1", "settings": {"functional": "HLE17"}, "run_in": "HLE17", "in_general": "Each meta-GGA is self-consistent on the ground state's structure and magnetic order, without spin–orbit coupling. In our tests against measured gaps, mean errors for s–p semiconductors and wide-gap insulators were: TASK +0.1 and −0.5 eV, mTASK +0.4 and +0.5, LAK −0.2 and −2.4, HLE17 −0.3 and −1.7, and r²SCAN −0.6 and −2.5. All were low for oxides with empty d shells, and TASK averaged −0.7 in oxides and fluorides. VASP gives the levels, and our own scripts find the band edges. Any check in GPAW calls Libxc through a wrapper of our own for LAK and HLE17, and makes some of its PAW files afresh.", "caveats": ["HLE17's authors scaled its exchange and correlation empirically, partly to match semiconductors' measured band gaps, and this crystal may have been among those used."]}, "structure": {"cell": {"a": 24.981, "b": 5.573, "c": 5.591}, "sites": [["Sr", "4a", 0, 0.25, 0], ["Bi", "8b", 0.1998, 0.2188, 0.078], ["Nb", "8b", 0.0835, 0.2504, 0.4966], ["O", "4a", 0, 0.297, 0.4636], ["O", "8b", 0.0675, 0.0188, 0.7378], ["O", "8b", 0.0847, 0.4754, 0.1987], ["O", "8b", 0.1567, 0.1833, 0.4613], ["O", "8b", 0.2501, 0.479, 0.2829]], "relaxed_in": "r²SCAN", "starting_structure": "a calculated one from the Materials Project"}, "values": {"band_gap_in_HLE17_in_eV": 2.54, "excess_of_the_least_direct_gap_over_the_band_gap_in_HLE17_in_eV": 0}, "notes_on_the_results": {"notes": ["Band gap in HLE17, by VASP, on the structure that r²SCAN gave: 2.54 eV, direct, at the zone-boundary point k = (1, 0, 0). Here k is in the reciprocal axes of the conventional cell.", "Band gap in r²SCAN itself, by our DFT code in the ground state: 2.82 eV, direct, at the zone-boundary point k = (1, 0, 0)."]}, "run_times": {"this_calculation": ["VASP, HLE17 ground state and band-edge search (28 atoms, 36 k-points): 19 min on 16 vCPUs (AMD EPYC)."]}}